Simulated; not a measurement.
{"series": "Ti(C2H5)(CH3)Cl2* → Ti(C2H4)(CH3)Cl2* + H*, on the clean faces of conductors", "what_changes": "the face", "about": "These values are gathered from the members' own records, and the series may have further members that aren't given here. A pair of members is compared in the methods that have both. The methods disagree on it if two put it in opposite orders, each by more than any stated margin, and it's otherwise too close to tell if one is within that margin. Signs are counted likewise. A percentage is null where the mean size is within the margin. Agreement between methods doesn't show that they're right.", "quantities": [{"quantity": "the reaction's energy, in eV", "methods_and_checks": ["Plane-wave PAW DFT. rev-vdW-DF2 made the structures and vibrations, from starts that learned potentials proposed, and r²SCAN+rVV10, optB88-vdW and RPBE are single points on those structures. optB88-vdW is close kin to rev-vdW-DF2, so their agreement shows little, and RPBE has no dispersion, so it binds large fragments too weakly. A star marks what is adsorbed. Each fragment is alone in its cell on a clean face, where a film that grows is crowded and rough. Energies are electronic, with no zero-point energy unless they say so. Against 9 binding energies of H, O and small molecules on Ru, Rh and Ir, derived from measurements, the mean absolute error was 0.33 eV (29% of the mean size) in rev-vdW-DF2, 0.49 (43%) in r²SCAN+rVV10, 0.33 (29%) in optB88-vdW and 0.29 (25%) in RPBE. In rev-vdW-DF2, all of them were too strong. RPBE's error is mostly that of NH₃ and two alkanes, which it binds too weakly or not at all. In rev-vdW-DF2, 7 differences between them of over 0.2 eV (0.61 on average) were 25% off, and 100% had the right sign. So rev-vdW-DF2 missed our pass mark (0.2 eV and 25%, with differences under 50% off and 85% right in sign). Trends between faces are barely tested. No measured case had a halogen, a precursor or a large ligand, or was on Mo or a compound. In all 26 whole reactions that were checked against tabulated enthalpies (of metal halides, carbonyls and RuO₄), all four methods put the way from the gaseous precursor to the film too far uphill, by a mean 1.6 to 1.9 eV a molecule (47% to 57% of the mean size). Their spread doesn't show this error, and how it's shared among the steps is unknown."], "members": [{"member": "Al₃Ti(110)", "rev-vdW-DF2": 0.35, "r²SCAN+rVV10": 0.35, "optB88-vdW": 0.35, "RPBE": 0.5}, {"member": "γ-TiAl(110)", "rev-vdW-DF2": 0.07, "r²SCAN+rVV10": 0.07, "optB88-vdW": 0.08, "RPBE": 0.27}], "agreement": {"margin": 0.05, "all methods but RPBE": {"on_each_member's_sign": {"agree": 2, "disagree": 0}, "on_each_pair's_order": {"agree": 1, "disagree": 0}}, "all methods": {"on_each_member's_sign": {"agree": 2, "disagree": 0}, "on_each_pair's_order": {"agree": 1, "disagree": 0}}, "r²SCAN+rVV10 against rev-vdW-DF2": {"on_each_member's_sign": {"agree": 2, "disagree": 0}, "on_each_pair's_order": {"agree": 1, "disagree": 0}, "mean_difference": 0.0, "mean_absolute_difference_as_percent_of_the_mean_size": 0.0, "mean_absolute_difference_in_changes_between_members_as_percent_of_their_mean_size": 0.0}, "optB88-vdW against rev-vdW-DF2": {"on_each_member's_sign": {"agree": 2, "disagree": 0}, "on_each_pair's_order": {"agree": 1, "disagree": 0}, "mean_difference": 0.005, "mean_absolute_difference_as_percent_of_the_mean_size": 2.4, "mean_absolute_difference_in_changes_between_members_as_percent_of_their_mean_size": 3.6}, "RPBE against rev-vdW-DF2": {"on_each_member's_sign": {"agree": 2, "disagree": 0}, "on_each_pair's_order": {"agree": 1, "disagree": 0}, "mean_difference": 0.175, "mean_absolute_difference_as_percent_of_the_mean_size": 83.3, "mean_absolute_difference_in_changes_between_members_as_percent_of_their_mean_size": 17.9}}}, {"quantity": "the barrier, as the rise from the reactants to the highest of them, the top and the products, in eV", "methods_and_checks": ["Plane-wave PAW DFT. rev-vdW-DF2 made the structures and vibrations, from starts that learned potentials proposed, and r²SCAN+rVV10, optB88-vdW and RPBE are single points on those structures. optB88-vdW is close kin to rev-vdW-DF2, so their agreement shows little, and RPBE has no dispersion, so it binds large fragments too weakly. A star marks what is adsorbed. Each fragment is alone in its cell on a clean face, where a film that grows is crowded and rough. Energies are electronic, with no zero-point energy unless they say so. Against 15 barriers of small molecules on Ru, Rh, Ir and NiAl, derived from measurements (three are those of functionals that match molecular beams, one of them RPBE), the mean absolute error was 0.41 eV (46% of the mean size) in rev-vdW-DF2, 0.50 (55%) in r²SCAN+rVV10, 0.35 (39%) in optB88-vdW and 0.16 (18%) in RPBE. On average rev-vdW-DF2 put the 7 from the gas 0.56 eV (77%) too low, the 5 splittings on the surface 0.29 eV (31%) too low and the 3 recombinations 0.28 eV (22%) too high. In rev-vdW-DF2, 29 differences between them of over 0.2 eV (0.87 on average) were 58% off, and 86% had the right sign. So rev-vdW-DF2 missed our pass mark (0.2 eV and 25%, with differences under 50% off and 85% right in sign). RPBE met it. Trends between faces are barely tested. No measured case had a halogen, a precursor or a large ligand, or was on Mo or a silicide. In all 26 whole reactions that were checked against tabulated enthalpies (of metal halides, carbonyls and RuO₄), all four methods put the way from the gaseous precursor to the film too far uphill, by a mean 1.6 to 1.9 eV a molecule (47% to 57% of the mean size). Their spread doesn't show this error, and how it's shared among the steps is unknown."], "members": [{"member": "Al₃Ti(110)", "note": "Further bonds part past its top.", "rev-vdW-DF2": 1.07, "r²SCAN+rVV10": 1.09, "optB88-vdW": 1.07, "RPBE": 0.99}, {"member": "γ-TiAl(110)", "note": "Further bonds part past its top.", "rev-vdW-DF2": 0.98, "r²SCAN+rVV10": 1.01, "optB88-vdW": 0.99, "RPBE": 0.95}], "agreement": {"margin": 0.05, "all methods but RPBE": {"on_each_member's_sign": {"agree": 2, "disagree": 0}, "on_each_pair's_order": {"agree": 1, "disagree": 0}}, "all methods": {"on_each_member's_sign": {"agree": 2, "disagree": 0}, "on_each_pair's_order": {"agree": 0, "disagree": 0, "too_close_to_tell": 1}}, "r²SCAN+rVV10 against rev-vdW-DF2": {"on_each_member's_sign": {"agree": 2, "disagree": 0}, "on_each_pair's_order": {"agree": 1, "disagree": 0}, "mean_difference": 0.025, "mean_absolute_difference_as_percent_of_the_mean_size": 2.4, "mean_absolute_difference_in_changes_between_members_as_percent_of_their_mean_size": 11.1}, "optB88-vdW against rev-vdW-DF2": {"on_each_member's_sign": {"agree": 2, "disagree": 0}, "on_each_pair's_order": {"agree": 1, "disagree": 0}, "mean_difference": 0.005, "mean_absolute_difference_as_percent_of_the_mean_size": 0.5, "mean_absolute_difference_in_changes_between_members_as_percent_of_their_mean_size": 11.1}, "RPBE against rev-vdW-DF2": {"on_each_member's_sign": {"agree": 2, "disagree": 0}, "on_each_pair's_order": {"agree": 0, "disagree": 0, "too_close_to_tell": 1}, "mean_difference": -0.055, "mean_absolute_difference_as_percent_of_the_mean_size": 5.4, "mean_absolute_difference_in_changes_between_members_as_percent_of_their_mean_size": 55.6}}}]}